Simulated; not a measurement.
{"formula": "AgPt2Se3", "space_group": "P-3m1", "property": "elastic stiffness", "method": {"name": "r²SCAN, from the stresses under strains of about 1% with the atoms relaxed, at 0 K", "program": "dft", "known_error": "In our tests of r²SCAN on semiconductors and insulators without moments, the bulk modulus was typically 6% from the measured one (167 crystals), and the shear modulus 4%, mostly too high (57). The strained cells have tetrahedra with Blöchl's correction."}, "notes": ["The constants are the independent ones, in Voigt's notation, with x along a and y in the plane of a and b.", "The first three moduli are a polycrystal's, as Hill's means of Reuss's and Voigt's bounds, and they give the sound speeds and the Debye temperature. The hydrostatic bulk modulus is a single crystal's, in the limit of zero pressure. The minimum conductivity is Cahill's estimate of what vibrations alone would carry in the same solid fully disordered, at high temperature, and isn't the crystal's.", "An elastically stable crystal can still have unstable vibrations.", "The values leave out spin–orbit coupling.", "The remaining notes are on the crystal's structure and ground state.", "r²SCAN puts Cu's and Ag's filled d levels too high, so such a compound's gap is typically 0.6 to 1.1 eV too narrow, and can close."], "structure": {"cell": {"a": 7.42, "c": 5.248}, "sites": [["Ag", "2d", "1/3", "2/3", 0.3497], ["Pt", "1a", 0, 0, 0], ["Pt", "3e", 0.5, 0, 0], ["Se", "6i", 0.1729, 0.8271, 0.7605]], "relaxed_in": "r²SCAN", "starting_structure": "a calculated one, made by putting other elements into a structure from the Materials Project or the Crystallography Open Database and relaxing it with the learned potential PET-OMat"}, "values": {"bulk_modulus_GPa": 62.7, "shear_modulus_GPa": 22.2, "young_modulus_GPa": 59.5, "poisson_ratio": 0.34, "elastically_stable": true, "elastic_constants_GPa": {"C11": 124, "C12": 49.8, "C13": 44.7, "C33": 67.7, "C44": 15.0, "C14": 7.5}, "density_g_per_cm3": 9.75, "hydrostatic_bulk_modulus_GPa": 59.5, "bulk_modulus_bounds_GPa": [59.5, 65.9], "shear_modulus_bounds_GPa": [19.2, 25.1], "universal_anisotropy_index": 1.6, "bulk_over_shear_modulus": 2.83, "young_moduli_along_x_y_z_GPa": [83.9, 83.9, 44.7], "linear_compressibilities_along_x_y_z_per_TPa": [2.97, 2.97, 10.8], "longitudinal_sound_speed_km_per_s": 3.08, "transverse_sound_speed_km_per_s": 1.51, "mean_sound_speed_km_per_s": 1.69, "debye_temperature_K": 183, "minimum_lattice_thermal_conductivity_W_per_m_K": 0.45}, "ground_state": {"method": "r²SCAN", "program": "dft", "energy_above_hull_meV_per_atom": 0, "magnetic_order": "none"}, "run_times": {"this_property": ["r²SCAN relaxation in a fixed cell for the elastic constants, 4 runs (12 atoms, 1,053 k-points): from 43 s (3 steps) to 53 s (4 steps) on 16 vCPUs (AMD EPYC), summing to 3.0 min."]}}